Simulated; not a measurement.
{"formula": "BaLa2(TeO6)(O2)", "space_group": "P-1", "property": "lattice thermal conductivity", "of": {"temperature_K": 300}, "method": {"name": "the phonons' Boltzmann equation with three-phonon, four-phonon and isotope scattering, and wave-like tunnelling between branches, on forces from r²SCAN", "program": "The DFT code, phono3py 4.13 and FourPhonon 1.3, with our own scripts for the force constants", "known_error": "In our tests near 300 K, some in PBEsol, crystals that were too anharmonic for this method or had imaginary modes came out at 0.3 to 4 times the measured value."}, "notes": ["The crystal is taken as perfectly ordered, and any mixing of its elements on one kind of site, as in a solid solution, would usually lower the conductivity, and greatly if their masses differ widely.", "An element's sites are numbered in the order in which the structure lists them.", "Wavevectors q are in the reciprocal axes of the conventional cell.", "The values leave out spin–orbit coupling.", "The remaining notes are on the crystal's structure and ground state.", "The gap in r²SCAN is typically 20 to 30% too narrow, by our tests."], "caution": "Some of these results are doubtful; see the notes after them.", "values": {"conductivity_W_per_m_K": null}, "structure": {"cell": {"a": 5.724, "b": 5.876, "c": 7.22, "alpha": 74.22, "beta": 79.75, "gamma": 70.42}, "sites": [["Ba", "1a", 0, 0, 0], ["La", "2i", 0.4156, 0.3387, 0.3326], ["Te", "1b", 0, 0, 0.5], ["O", "2i", 0.1122, 0.1874, 0.2605], ["O", "2i", 0.2365, 0.0642, 0.6272], ["O", "2i", 0.2605, 0.7016, 0.4555], ["O", "2i", 0.4066, 0.6195, 0.008]], "relaxed_in": "r²SCAN", "starting_structure": "a calculated one from the Alexandria database"}, "ground_state": {"method": "r²SCAN", "program": "dft", "energy_above_hull_meV_per_atom": 118, "magnetic_order": "none"}, "notes_on_the_results": {"notes": ["The conductivity isn't settled, since the calculation gives its phonons a mean width of 11.0% of their frequencies, which is too wide for the method, whose limit is 8%. That width may be the method's error, since the crystal has stiff bonds, with phonons up to 912 cm⁻¹, and where such bonds swing, as in a molecular ion, this method can overstate four-phonon scattering. Without four-phonon scattering, whose calculated rates are unsure once they are so high, the mean width would be 2.5%. The fitted force constants give no imaginary phonon.", "The solution itself came to 1.32 W/(m K), as a mean over directions. That and the figures below may be far off, and count as no values. In our tests, crystals that were too anharmonic mostly came out at 0.4 to 0.9 times their measured conductivities, but CuI at 4 times. The force constants were fitted to the forces in 142 randomly displaced supercells, with Born charges found by perturbation theory with r²SCAN.", "By direction, the solution came to 1.28 W/(m K) along a, 1.39 along b and 1.21 along c, and its principal values are 1.13, 1.20 and 1.63. The lowest lies 20° from the normal to a and b.", "The heat capacity is 1.82 MJ/(m³ K). In displacements as large as classical thermal motion's, the cubic forces are 16% of the harmonic ones. The strongest bonds set that figure, which says little of a loosely held atom. Over all the modes, most of which carry little heat, the phonons' widths are on average 11.0% of their frequencies, and would be 2.5% without four-phonon scattering. Four-phonon collisions make 37% of the scattering of those that carry the heat.", "Half of the heat is carried by phonons below 49 cm⁻¹, and nine tenths below 415, in a spectrum that reaches 912 and whose widest gap runs from 696 to 910. Half is carried by free paths of over 5.8 nm, in modes that hold 1.7% of the heat capacity. Half is carried by phonons that are faster than 2.1 km/s, and half by those that live longer than 3.0 ps. These medians follow whichever modes still carry the heat, so more scattering can raise them.", "By frequency, in steps of 50 cm⁻¹ from zero, the shares of the heat are 50, 22, 3, 6, 2, 2, 2, 3, 3 and 3%, with 5% above 500. By branch, counted from the lowest at each wavevector, the first 6 carry 20, 30, 13, 5, 3 and 2%, and the other 30 together 27%.", "These are the 8 modes with the largest shares of the heat on this mesh of 891 wavevectors, each with its number of equivalent wavevectors, its frequency, speed and lifetime, and their joint share: branch 1 at q = (1/11, 1/9, 0), ×2, 13 cm⁻¹, 2.7 km/s, 42 ps, 2.3%; branch 2 at q = (1/11, 0, 0), ×2, 17 cm⁻¹, 2.9 km/s, 36 ps, 2.1%; branch 2 at q = (0, 0, 1/9), ×2, 14 cm⁻¹, 2.5 km/s, 44 ps, 1.9%; branch 2 at q = (0, 1/9, 0), ×2, 17 cm⁻¹, 2.9 km/s, 26 ps, 1.8%; branch 1 at q = (1/11, 0, 0), ×2, 12 cm⁻¹, 2.4 km/s, 40 ps, 1.6%; branch 1 at q = (0, 1/9, 0), ×2, 17 cm⁻¹, 2.9 km/s, 23 ps, 1.5%; branch 2 at q = (1/11, 1/9, 0), ×2, 18 cm⁻¹, 2.4 km/s, 34 ps, 1.4%; branch 3 at q = (0, 0, 1/9), ×2, 28 cm⁻¹, 5.2 km/s, 6.2 ps, 1.1%. The modes nearest Γ also stand for the longer waves that the mesh misses, so their shares, and those of the lowest frequencies, depend on the mesh. The four-phonon rates are sampled at random, so the lifetime and share of a mode that is scattered mostly that way can be far off.", "It would be 75% higher without four-phonon scattering, the same with one isotope of each element, and the same by relaxation times, which treat every collision as resisting the flow. The rise without four-phonon scattering is more than those collisions' share suggests, partly since it rests on modes with little other scattering, which are sampled coarsely. Tunnelling between modes gives 21% of it, or 0.28 W/(m K), which is left out of the shares of the heat above. Our own correction for the longest sound waves, which phono3py's mesh samples poorly, gives 9% of the conductivity. In grains of 100 nm, whose walls scatter every phonon, it is 1.16 W/(m K), or 88% as much. That includes 0.28 W/(m K) of tunnelling, which was calculated again with the walls' scattering added to the modes' widths. Of the heat in those grains, tunnelling aside, half is carried below 59 cm⁻¹ and nine tenths below 439, and the lowest three branches carry 56%. With tunnelling, the conductivity within such a grain is 1.13 W/(m K) along a, 1.20 along b and 1.07 along c. Tunnelling isn't calculated again for the mean values without four-phonon scattering and with one isotope of each element, but is held at 0.28 W/(m K).", "By the fitted force constants, the lowest optical mode at Γ is 58 cm⁻¹, with 78% of its kinetic energy on Ba; and the lowest mode of the waves that double the cell, at q = (0, 1/2, 1/2), is 37 cm⁻¹, with 64% of its kinetic energy on Ba and 32% on O (16% on O1 and 14% on O3). Under 40 cm⁻¹ the fit can be off by tens of cm⁻¹, and can hide a weak instability. A mode can be low because its atoms are heavy, so these shares needn't show which atom is held most loosely.", "At 300 K its phonons are strongly damped. Heat then also shifts their frequencies, which is left out, and can change the value by a third or more. The widths and the four-phonon share may be too high, and the conductivity too low, since the crystal has stiff bonds, with phonons up to 912 cm⁻¹, and where such bonds swing, as in a molecular ion, this method can overstate four-phonon scattering.", "A separate calculation of its harmonic spectrum, by frozen waves, found no imaginary mode at its own wavevectors."]}, "run_times": {"this_property": ["Drawing of randomly displaced supercells: 1 s on 4 vCPUs (AMD EPYC).", "r²SCAN single point, 70 runs: from 9 s (36 atoms, 4 k-points) to 30 s (48 atoms, 6 k-points) on 4 vCPUs, summing to 18 min.", "r²SCAN single point, 76 runs: from 5 s (60 atoms, 4 k-points) to 28 s (60 atoms, 12 k-points) on 16 vCPUs, summing to 16 min.", "r²SCAN DFPT permittivity and Born charges with their ground state (12 atoms, 48 k-points, further k-points of its own for the field's response): 11 s on 16 vCPUs (AMD EPYC).", "phono3py and FourPhonon, phonon Boltzmann transport with three-phonon scattering and randomly sampled four-phonon processes, after a fit of force constants to given forces (12 atoms, 891 three-phonon q-points): 7.6 min on 16 vCPUs (AMD EPYC).", "Together these used 7.5 vCPU-hours."]}}